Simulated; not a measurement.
{"formula": "Ti3V2W(PO4)6", "space_group": "R3", "property": "Bader charges", "method": {"name": "r²SCAN+U (U = 1.4 eV on Ti, 1 eV on V and 3 eV on W), with Bader's analysis of the density", "program": "our DFT code", "known_error": "In our tests on over 100 crystals, our DFT code's and VASP's mean charges of an element differed by 0.01 e in the median, and by about 0.3 e at most, in perchlorates, where our DFT code's match a calculation with all the electrons."}, "notes": ["Sites are numbered by element in the order of the structure's list, and are given only where an element's atoms differ by 0.05 e or more.", "A Bader charge is not an oxidation state: in a salt it's usually smaller, and in an alloy it also counts how the atoms share the space.", "Our own script averages the atoms' charges, and gives any maximum of the density on a bond between two like atoms of a non-metal or metalloid to those atoms.", "The values leave out spin–orbit coupling.", "The remaining notes are on the crystal's structure and ground state.", "The gap in r²SCAN+U may be too narrow, but a U on Mo or W can also open a gap in a crystal that is really a metal.", "The magnetic orders were compared without spin–orbit coupling, which is strong on W, and can change which is lowest.", "r²SCAN+U can choose the wrong magnetic order, or give one to a crystal that really has none."], "caution": "The crystal's structure or ground state is in some doubt; see the notes after the results.", "structure": {"cell": {"a": 8.655, "c": 20.748}, "sites": [["Ti", "3a", 0, 0, 0], ["Ti", "3a", 0, 0, 0.2114], ["Ti", "3a", 0, 0, 0.5043], ["V", "3a", 0, 0, 0.3569], ["V", "3a", 0, 0, 0.8604], ["W", "3a", 0, 0, 0.7202], ["P", "9b", 0.0074, 0.7104, 0.1074], ["P", "9b", 0.0389, 0.3685, 0.2753], ["O", "9b", 0.0086, 0.1758, 0.2774], ["O", "9b", 0.0254, 0.8278, 0.1656], ["O", "9b", 0.0218, 0.8266, 0.7876], ["O", "9b", 0.1308, 0.4543, 0.3373], ["O", "9b", 0.1313, 0.6675, 0.7121], ["O", "9b", 0.1527, 0.4742, 0.2167], ["O", "9b", 0.1654, 0.4771, 0.5995], ["O", "9b", 0.1713, 0.6835, 0.1027]], "relaxed_in": "r²SCAN+U (U = 1.4 eV on Ti, 1 eV on V and 3 eV on W)", "starting_structure": "a calculated one from the Materials Project"}, "values": {"mean_charges_e": {"Ti": 2.37, "V": 1.63, "W": 2.19, "P": 3.91, "O": -1.5}, "charges_of_unlike_sites_e": {"Ti1": 2.17, "Ti2": 2.47, "Ti3": 2.47, "O1": -1.5, "O2": -1.45, "O3": -1.53, "O4": -1.53, "O5": -1.52, "O6": -1.44, "O7": -1.53, "O8": -1.51}, "mean_basin_volumes_Å3": {"Ti": 7.3, "V": 11.9, "W": 13.2, "P": 2.8, "O": 15.3}}, "ground_state": {"method": "r²SCAN+U", "program": "our DFT code", "energy_above_hull_meV_per_atom": 27, "magnetic_order": "ferrimagnetic", "kind_of_order_is_decided_in_this_method": false}, "notes_on_the_results": {"notes": ["The remaining notes are on the crystal's structure and ground state.", "The lowest calculated mixture of competing phases rests on the fitted energy of W, with which that metal's compounds are usually off by 0.1 eV for each of its atoms, and seldom by over 0.3. Alloys and other metal-rich compounds of W are left out in r²SCAN+U, and one of them might lower the mixture.", "The magnetic order is undecided, since the lowest states are too close to rank with confidence."]}, "run_times": {"this_property": ["Our DFT code, r²SCAN+U single point with Bader charges (36 atoms, 108 k-points, spin-polarised): 83 s on 16 vCPUs (AMD EPYC)."]}}